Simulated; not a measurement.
{"title": "On NiCl₂(10-14), one Ni atom takes 2 SMe₂", "sort": "ligand addition", "process": "A model of a step in thermal atomic layer etching. Materials and reagents are varied systematically, so this pair needn't be a known or workable etch.", "surface": "NiCl₂(10-14). The reacting atom is one of the top Ni atoms, chosen for its low coordination. It starts with 5 Cl as neighbours, of which no Cl is terminal.", "notation": "Each energy is that of its equation's right side less the left, so it's negative where energy is released. What isn't in square brackets is a gas. SMe₂ is dimethyl sulfide.", "series": [{"series": "On chlorides, heavier halides and chlorinated surfaces, a metal atom takes 2 SMe₂", "what_changes": "the surface", "here": "NiCl₂(10-14)"}, {"series": "On the (10-14) face of a dichloride of the CdCl₂ type, a metal atom takes 2 SMe₂", "what_changes": "the compound", "here": "NiCl₂"}, {"series": "On NiCl₂(10-14), one Ni atom takes 2 of a neutral base", "what_changes": "the ligand", "here": "SMe₂"}, {"series": "On NiCl₂(10-14), one Ni atom takes one SMe₂ after another", "what_changes": "their number", "here": 2}], "method": {"slab": "The slab was cut from the crystal, at r²SCAN+rVV10's lattice, as a stoichiometric and nonpolar one whose ending the learned potential PET-MAD chose. Both its sides were relaxed in r²SCAN+rVV10 before its lowest atoms were held. Its ions start in high spin, all parallel. The searches for lower electronic states keep that order, and no Hubbard U is used. For this record DFT relaxed all but the 18 held atoms of the slab's 72 (Ni₂₄Cl₄₈), in a periodic cell of 12.48 by 12.48 Å at 112° (1.44 nm²) that is 27.5 Å high.", "dft": "Plane-wave PAW DFT in our DFT code, with a cutoff of 570 eV (around which the plane waves fade out), the Γ point alone, Gaussian smearing of 0.02 eV and a dipole correction. Each gas is one molecule in a box, at the same cutoff. Structures were converged on r²SCAN+rVV10's own forces, to 0.03 eV/Å unless a doubt says otherwise, by our optimiser, in which a learned potential only chooses the next point. Each energy is then a single point with a search for lower electronic states, magnetic ones included. The values in HSE06-D3(BJ), rev-vdW-DF2, RPBE and ωB97M-V are such single points on r²SCAN+rVV10's structures, and not those methods' own minima or saddles. RPBE has no dispersion term, so can put a state that dispersion binds, as it does a large adsorbed molecule, far too high.", "search": "Each changed surface was searched with the potential PET-MAD-S 1.6, learned from r²SCAN without spin, with D3(BJ) added, in 144 to 480 relaxations from random starts, short hot dynamics, ligands placed anew and hops of anions. That potential was shown Mg in place of Ni, and Zn for the reacting atom. The lowest forms were then annealed and ranked again by a second learned potential, for further starts. Only forms in which every ligand is whole and bonded to the reacting atom, and no other metal atom has moved by over 1.6 Å, were counted. Those counts include a deeper search, from new starts and with more moves of anions, for the surface with 2 SMe₂ on its Ni atom and the surface without its Ni atom and 2 Cl. The vacancy was also searched without the limit on moves, which gained 0.1 eV at most. Molecules' shapes and spins were searched with the learned potential OrbMol-v2. DFT relaxed the lowest one or few of each, and its own lowest is given. A lower form may exist.", "crystal": "The bulk crystal is NiCl₂ in the space group R-3m, relaxed in r²SCAN+rVV10, with a 7×7×7 mesh of k-points. It starts as a ferromagnet, and its largest moment in μB ends at 1.7 in HSE06-D3(BJ), 1.5 in RPBE, 1.4 in rev-vdW-DF2, 1.6 in r²SCAN+rVV10 and 1.7 in ωB97M-V."}, "known_errors": ["This sort of step hasn't been checked against measurements on surfaces.", "A search with twice the effort and another seed led DFT to a form of one of the changed surfaces over 0.1 eV lower in 11 of 46 repeated cases (by up to 1.33 eV). Those repeats were made without any deeper search. On halides, slabs with 1.5 to 2.1 times the atoms changed 12 cases' energies by 0.076 eV on average (2.1% of their mean size), and by at most 0.22. VASP, on the same structures and where it found the same total moments, changed 26 cases' energies by 0.035 eV on average (1.3% of their mean size), and by at most 0.18. A finer k-mesh changed 24 cases' energies by 0.007 eV on average (0.2% of their mean size), and by at most 0.08.", "With two or more ligands on the atom, one search alone can miss a far lower form. ", "Molecules and crystals passed our check of the changes between like cases, against measured or tabulated enthalpies, which include the vibrations that these energies lack. r²SCAN+rVV10's mean errors, with their shares of the enthalpies' mean size, were 0.17 eV (5%) for 19 sublimations of halides, 0.10 eV (9%) for 13 gaseous dimers and adducts, 0.31 eV (33%) for 9 gas reactions that each exchange two to four F for Cl (half of it from InF₃ alone) and 0.33 eV (35%) for 4 reactions that form gaseous acetylacetonates. In the first two groups its values mostly lie above the enthalpies. On r²SCAN+rVV10's structures the four shares were 4, 8, 50 and 52% in HSE06-D3(BJ); 11, 10, 39 and 46% in rev-vdW-DF2; 43, 42, 41 and 53% in RPBE; 4, 5, 35 and 24% in ωB97M-V.", "Energies are electronic ones, extrapolated to no smearing, with no zero-point, thermal or entropy terms and no spin–orbit coupling. They hold for this slab and coverage, and the slab's size wasn't varied for this case.", "These are differences between minima. No barrier was calculated, nor any decomposition of the ligands, and each gas is the one written molecule, though some would condense or form larger ones."], "values": [{"quantity": "energy to take up the last ligand", "definition": "[the surface with 1 SMe₂ on its Ni atom] + SMe₂ → [the surface with 2 SMe₂ on its Ni atom]", "eV": {"r²SCAN+rVV10": -0.64, "HSE06-D3(BJ)": -0.56, "rev-vdW-DF2": -0.65, "RPBE": 0.24, "ωB97M-V": -0.49}, "agreement": "The 4 methods with dispersion agree on the sign, and span 0.16 eV, or 25% of r²SCAN+rVV10's value. RPBE, without dispersion, has the opposite sign to r²SCAN+rVV10."}, {"quantity": "energy for the atom to leave with its ligands", "definition": "[the surface with 2 SMe₂ on its Ni atom] → [the surface without its Ni atom and 2 Cl] + NiCl₂(SMe₂)₂", "eV": {"r²SCAN+rVV10": 2.87, "HSE06-D3(BJ)": 2.78, "rev-vdW-DF2": 2.53, "RPBE": 0.27, "ωB97M-V": 2.97}, "agreement": "The 4 methods with dispersion agree on the sign, and span 0.44 eV, or 15% of r²SCAN+rVV10's value. RPBE, without dispersion, has the same sign as r²SCAN+rVV10."}, {"quantity": "energy for the atom to leave as its plain halide", "definition": "[the starting surface] → [the surface without its Ni atom and 2 Cl] + NiCl₂", "eV": {"r²SCAN+rVV10": 3.42, "HSE06-D3(BJ)": 3.31, "rev-vdW-DF2": 2.75, "RPBE": 1.39, "ωB97M-V": 3.47}, "agreement": "The 4 methods with dispersion agree on the sign, and span 0.72 eV, or 21% of r²SCAN+rVV10's value. RPBE, without dispersion, has the same sign as r²SCAN+rVV10."}, {"quantity": "energy of the whole removal from this site", "definition": "[the starting surface] + 2 SMe₂ → [the surface without its Ni atom and 2 Cl] + NiCl₂(SMe₂)₂", "eV": {"r²SCAN+rVV10": 1.03, "HSE06-D3(BJ)": 1.1, "rev-vdW-DF2": 0.74, "RPBE": 0.12, "ωB97M-V": 1.35}, "agreement": "The 4 methods with dispersion agree on the sign, and span 0.61 eV, or 59% of r²SCAN+rVV10's value. RPBE, without dispersion, has the same sign as r²SCAN+rVV10."}, {"quantity": "energy of the whole removal from the bulk crystal", "definition": "[one Ni atom's share of the bulk crystal] + 2 SMe₂ → NiCl₂(SMe₂)₂", "eV": {"r²SCAN+rVV10": 0.22, "HSE06-D3(BJ)": 0.36, "rev-vdW-DF2": 0.02, "RPBE": -0.38, "ωB97M-V": 0.51}, "agreement": "The 4 methods with dispersion agree on the sign, and span 0.49 eV, at least twice the size of r²SCAN+rVV10's value. RPBE, without dispersion, has the opposite sign to r²SCAN+rVV10."}], "notes": ["With 2 SMe₂, a form with a ligand on a neighbouring atom may lie lower.", "With 2 SMe₂, 1 of the surface's own Cl has gone to a new site, and that state's energy includes this, on which the methods can differ much.", "For NiCl₂(SMe₂)₂, a form whose total moment is 2 μB smaller lies only 0.17 eV higher in r²SCAN+rVV10. The other methods didn't calculate it."], "states": {"about": "All of these are r²SCAN+rVV10's, unless a key names another method. An atom's number is its place in the cell, and a bonded neighbour is any atom within about 1.3 times the sum of the covalent radii. Atoms' moments are Hirshfeld's. A slab's gap and edges are those of the whole thin slab at its k-points, surface states and underside included, so they aren't the material's own. Where a molecule has no bound empty level, its LUMO is a state of its box. The dipole is the whole cell's, and is positive where its positive end is on top. Numbers differ from state to state. Positions are those of the reacting atom, its ligands and their bonded neighbours, or of the atoms around a vacancy, with the vacuum along +z.", "each": [{"state": "the starting surface", "formula": "Ni₂₄Cl₄₈", "bonded_neighbours_Å": {"Ni23": "Cl61 2.30, Cl66 2.30, Cl48 2.32, Cl58 2.41, Cl57 2.41"}, "bonds_that_tie_it_to_the_surface_Å": {"Ni23": [2.3, 2.3, 2.32, 2.41, 2.41]}, "bader_charges_e": {"Ni23": 1.11}, "moments_muB": {"cell": 48.0, "Ni23": 1.62, "sizes on the other Ni": "1.59 to 1.62"}, "gap_eV": {"r²SCAN+rVV10": 1.77, "HSE06-D3(BJ)": 3.66}, "band_edges_from_the_vacuum_eV": {"r²SCAN+rVV10": {"highest_filled": -6.74, "lowest_empty": -4.97}, "HSE06-D3(BJ)": {"highest_filled": -7.54, "lowest_empty": -3.88}}, "dipole_e_Å": 0.0, "positions_Å": "Ni23 9.66 1.98 13.49; Cl48 9.74 2.10 11.17; Cl57 9.17 4.34 13.56; Cl58 12.03 2.41 13.56; Cl61 10.26 -0.20 13.86; Cl66 7.41 1.73 13.87"}, {"state": "the surface with 1 SMe₂ on its Ni atom", "formula": "Ni₂₄C₂H₆SCl₄₈", "other_starts_relaxed_by_dft_lie_higher_by_eV": [0.0, 0.02, 0.03], "bonded_neighbours_Å": {"Ni23": "Cl66 2.36, Cl61 2.36, Cl57 2.45, Cl58 2.46, Cl48 2.48, S73 2.38"}, "bonds_that_tie_it_to_the_surface_Å": {"Ni23": [2.36, 2.36, 2.45, 2.46, 2.48]}, "ligands'_bonds_to_metal_atoms_Å": ["SMe₂: S73–Ni23 2.38"], "rise_from_its_starting_place_Å": 0.25, "bader_charges_e": {"Ni23": 1.07, "S73": 0.04, "sum over the ligands": 0.18}, "moments_muB": {"cell": 48.0, "Ni23": 1.56, "sizes on the other Ni": "1.59 to 1.62"}, "gap_eV": {"r²SCAN+rVV10": 1.65, "HSE06-D3(BJ)": 3.46}, "dipole_e_Å": 0.68}, {"state": "the surface with 2 SMe₂ on its Ni atom", "formula": "Ni₂₄C₄H₁₂S₂Cl₄₈", "other_starts_relaxed_by_dft_lie_higher_by_eV": [0.13, 0.78, 0.78, 0.79, 0.87, 1.07], "bonded_neighbours_Å": {"Ni23": "S73 2.34, S82 2.38, Cl58 2.38, Cl66 2.38, Cl61 2.42, Cl48 2.60"}, "bonds_that_tie_it_to_the_surface_Å": {"Ni23": [2.38, 2.38, 2.42, 2.6]}, "ligands'_bonds_to_metal_atoms_Å": ["SMe₂: S73–Ni23 2.34, S73–Ni24 2.32", "SMe₂: S82–Ni23 2.38"], "rise_from_its_starting_place_Å": 0.67, "bader_charges_e": {"Ni23": 1.01, "S73": 0.0, "S82": 0.03, "sum over the ligands": 0.46}, "moments_muB": {"cell": 48.0, "Ni23": 1.52, "sizes on the other Ni": "1.56 to 1.62"}, "gap_eV": {"r²SCAN+rVV10": 1.27, "HSE06-D3(BJ)": 3.09}, "band_edges_from_the_vacuum_eV": {"r²SCAN+rVV10": {"highest_filled": -5.91, "lowest_empty": -4.64}, "HSE06-D3(BJ)": {"highest_filled": -6.7, "lowest_empty": -3.61}}, "dipole_e_Å": 0.4, "positions_Å": "Ni23 9.97 2.59 14.16; Ni24 12.97 0.51 14.18; Cl48 9.84 2.26 11.58; Cl58 7.65 2.09 14.33; Cl61 12.31 2.89 13.66; Cl66 9.25 4.79 13.61; S73 10.68 0.40 14.54; C74 9.87 -0.69 13.40; C75 10.21 -0.34 16.11; H76 10.09 -0.34 12.40; H77 10.27 -1.69 13.55; H78 8.79 -0.65 13.58; H79 10.54 -1.38 16.09; H80 9.13 -0.27 16.21; H81 10.74 0.20 16.88; S82 10.23 3.14 16.45; C83 8.85 4.21 16.90; C84 11.58 4.33 16.54; H85 7.93 3.64 16.77; H86 8.96 4.49 17.95; H87 8.83 5.10 16.27; H88 12.50 3.77 16.37; H89 11.59 4.76 17.54; H90 11.46 5.10 15.78"}, {"state": "SMe₂", "formula": "C₂H₆S", "bader_charges_e": {"S1": 0.01}}, {"state": "the surface without its Ni atom and 2 Cl", "formula": "Ni₂₃Cl₄₆", "other_starts_relaxed_by_dft_lie_higher_by_eV": [0.0, 1.11], "bonded_neighbours_Å": {"Cl47": "Ni19 2.32, Ni16 2.32", "Cl57": "Ni23 2.20, Ni19 2.41", "Cl56": "Ni22 2.20, Ni16 2.41", "Ni23": "Cl57 2.20, Cl59 2.24, Cl60 2.29, Cl58 2.30", "Ni22": "Cl56 2.20, Cl63 2.24, Cl54 2.29, Cl45 2.29", "Cl59": "Ni23 2.24, Ni17 2.34", "Ni21": "Cl52 2.36, Cl53 2.37, Cl55 2.38, Cl58 2.40, Cl33 2.40, Cl60 2.44", "Ni17": "Cl61 2.29, Cl33 2.32, Cl59 2.34, Cl48 2.39, Cl60 2.41"}, "moments_muB": {"cell": 46.0, "sizes on the other Ni": "1.59 to 1.64"}, "gap_eV": {"r²SCAN+rVV10": 1.41, "HSE06-D3(BJ)": 3.27}, "dipole_e_Å": 0.2, "positions_Å": "Ni17 15.47 -1.84 13.50; Ni21 15.00 0.59 11.11; Ni22 6.77 4.25 13.47; Ni23 12.85 0.17 13.47; Cl47 9.73 2.09 11.12; Cl56 8.97 4.28 13.61; Cl57 12.05 2.21 13.61; Cl59 13.18 -2.00 13.97"}, {"state": "NiCl₂(SMe₂)₂", "formula": "NiC₄H₁₂S₂Cl₂", "other_starts_relaxed_by_dft_lie_higher_by_eV": [0.17, 0.17], "bonded_neighbours_Å": {"Ni1": "Cl2 2.18, Cl3 2.18, S13 2.28, S4 2.28"}, "bader_charges_e": {"Ni1": 0.95, "Cl2": -0.67, "Cl3": -0.67, "S4": 0.04, "S13": 0.04}, "moments_muB": {"molecule": 2.0, "Ni1": 1.53, "S4": 0.11, "S13": 0.11}, "homo_lumo_gap_eV": {"r²SCAN+rVV10": 1.97, "HSE06-D3(BJ)": 3.96}, "positions_Å": "Ni1 9.76 9.15 7.53; Cl2 8.90 7.29 6.77; Cl3 10.14 11.19 6.85; S4 8.61 9.35 9.49; C5 6.97 9.67 8.82; C6 9.01 10.99 10.14; H7 7.02 10.48 8.09; H8 6.66 8.75 8.32; H9 6.28 9.91 9.62; H10 8.33 11.23 10.96; H11 8.95 11.72 9.34; H12 10.03 10.94 10.51; S13 11.83 8.59 8.33; C14 12.72 8.58 6.76; C15 11.77 6.83 8.68; H16 12.20 7.95 6.05; H17 12.73 9.61 6.40; H18 13.74 8.23 6.93; H19 12.78 6.47 8.87; H20 11.30 6.30 7.85; H21 11.17 6.70 9.58"}, {"state": "NiCl₂", "formula": "NiCl₂", "bonded_neighbours_Å": {"Ni1": "Cl3 2.04, Cl2 2.04"}, "bader_charges_e": {"Ni1": 0.99, "Cl3": -0.49}, "moments_muB": {"molecule": 2.0, "Ni1": 1.55, "Cl2": 0.22, "Cl3": 0.22}}]}, "run_times": ["r²SCAN+rVV10 relaxation in our DFT code, with the learned potential PET-MAD choosing the steps, 18 runs (69 to 90 atoms): 149 to 1,000 s each on 16 vCPUs (AMD EPYC, Intel Xeon).", "r²SCAN+rVV10 single point in our DFT code, with a search for lower electronic states, 18 runs (69 to 90 atoms): 85 to 497 s each on 16 vCPUs (AMD EPYC, Intel Xeon).", "search for low forms with the learned potential PET-MAD and D3(BJ), 5 runs (69 to 90 atoms): 716 to 1,577 s each on 16 vCPUs (AMD EPYC, Intel Xeon).", "search for low forms with the learned potential PET-MAD and D3(BJ), 3 runs (69 to 72 atoms): 618 to 865 s each on 32 vCPUs (AMD EPYC, Intel Xeon).", "rev-vdW-DF2 single point in our DFT code, with a search for lower electronic states, 5 runs (69 to 90 atoms): 76 to 155 s each on 16 vCPUs (AMD EPYC, Intel Xeon).", "RPBE single point in our DFT code, with a search for lower electronic states, 5 runs (69 to 90 atoms): 42 to 149 s each on 16 vCPUs (AMD EPYC, Intel Xeon).", "HSE06-D3(BJ) single point in our DFT code, with a search for lower electronic states, 3 runs (69 to 72 atoms): 21 to 25 s each on one H200.", "ωB97M-V single point in our DFT code, with a search for lower electronic states, 3 runs (69 to 72 atoms): 49 to 63 s each on one H200.", "anneals by molecular dynamics, and relaxations with a learned potential, and not DFT, 4 runs (69 to 90 atoms): 41 to 121 s each on one shared H100.", "HSE06-D3(BJ) single point in our DFT code, with a search for lower electronic states, 2 runs (81 to 90 atoms): 639 to 1,432 s each on 16 vCPUs (Intel Xeon).", "ωB97M-V single point in our DFT code, with a search for lower electronic states, 2 runs (81 to 90 atoms): 2,258 to 2,509 s each on 16 vCPUs (Intel Xeon).", "search for a molecule's low forms with the learned potential OrbMol-v2, 3 runs (3 to 21 atoms): 12 to 116 s each on 8 vCPUs (AMD EPYC, Intel Xeon).", "r²SCAN+rVV10 relaxation of a molecule in our DFT code, with the learned potential OrbMol-v2 choosing the steps, 5 runs (3 to 21 atoms): 17 to 797 s each on 16 vCPUs (AMD EPYC, Intel Xeon).", "r²SCAN+rVV10 single point of a molecule in our DFT code, with a search for lower electronic states, 2 runs (3 to 9 atoms): 41 to 88 s each on 8 vCPUs (AMD EPYC).", "rev-vdW-DF2 single point of a molecule in our DFT code, with a search for lower electronic states, 2 runs (3 to 9 atoms): 22 to 54 s each on 8 vCPUs (AMD EPYC).", "RPBE single point of a molecule in our DFT code, with a search for lower electronic states, 2 runs (3 to 9 atoms): 12 to 25 s each on 8 vCPUs (AMD EPYC).", "HSE06-D3(BJ) single point of a molecule in our DFT code, with a search for lower electronic states (9 atoms): 29 s on 8 vCPUs (AMD EPYC).", "ωB97M-V single point of a molecule in our DFT code, with a search for lower electronic states (9 atoms): 81 s on 8 vCPUs (AMD EPYC).", "r²SCAN+rVV10 single point of a molecule in our DFT code, with a search for lower electronic states, 3 runs (21 atoms): 96 to 122 s each on 16 vCPUs (AMD EPYC, Intel Xeon).", "rev-vdW-DF2 single point of a molecule in our DFT code, with a search for lower electronic states (21 atoms): 111 s on 16 vCPUs (Intel Xeon).", "RPBE single point of a molecule in our DFT code, with a search for lower electronic states (21 atoms): 70 s on 16 vCPUs (Intel Xeon).", "HSE06-D3(BJ) single point of a molecule in our DFT code, with a search for lower electronic states (21 atoms): 337 s on 16 vCPUs (Intel Xeon).", "a run of our DFT code that needed more memory (21 atoms): 350 s on 16 vCPUs (AMD EPYC).", "ωB97M-V single point of a molecule in our DFT code, with a search for lower electronic states (21 atoms): 320 s on 32 vCPUs (AMD EPYC).", "HSE06-D3(BJ) single point of a molecule in our DFT code, with a search for lower electronic states (3 atoms): 13 s on one H200.", "ωB97M-V single point of a molecule in our DFT code, with a search for lower electronic states (3 atoms): 22 s on one H200.", "r²SCAN+rVV10 single point of the bulk crystal in our DFT code, with a search for lower electronic states (3 atoms): 4 s on 16 vCPUs (AMD EPYC).", "rev-vdW-DF2 single point of the bulk crystal in our DFT code, with a search for lower electronic states (3 atoms): 5 s on 16 vCPUs (AMD EPYC).", "RPBE single point of the bulk crystal in our DFT code, with a search for lower electronic states (3 atoms): 4 s on 16 vCPUs (AMD EPYC).", "HSE06-D3(BJ) single point of the bulk crystal in our DFT code, with a search for lower electronic states (3 atoms): 46 s on 16 vCPUs (AMD EPYC).", "ωB97M-V single point of the bulk crystal in our DFT code, with a search for lower electronic states (3 atoms): 14 s on one H200."]}